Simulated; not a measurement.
{"formula": "BaGa2B2O7", "space_group": "Cmcm", "property": "effective masses", "method": {"name": "r²SCAN without spin–orbit coupling or phonons, as the bare bands' conductivity masses, averaged over each edge's carriers at 300 K", "program": "The DFT code and BoltzTraP2 26.3.1"}, "notes": ["A carrier's mass is the harmonic mean over directions.", "The distance to the next band is the least at one k-point, among the states within 0.1 eV of the edge.", "Coordinates of k are in the reciprocal axes of the conventional cell.", "The remaining notes are on the crystal's structure and ground state.", "The gap in r²SCAN is typically 20 to 30% too narrow, by our tests."], "caution": "Some of these results are doubtful; see the notes after them.", "structure": {"cell": {"a": 11.707, "b": 8.73, "c": 5.81}, "sites": [["Ba", "4c", 0, 0.195, 0.25], ["Ga", "8g", 0.2085, 0.9191, 0.25], ["B", "8g", 0.1114, 0.6068, 0.25], ["O", "4c", 0, 0.6662, 0.25], ["O", "8e", 0.1336, 0, 0], ["O", "8g", 0.1336, 0.4531, 0.25], ["O", "8g", 0.1989, 0.7083, 0.25]], "relaxed_in": "r²SCAN", "starting_structure": "a measured one from the Crystallography Open Database"}, "values": {"electron_mass_mₑ": 0.45, "electron_masses_by_direction_mₑ": {"along c": 0.39, "along b": 0.48, "along a": 0.49}, "electron_density_of_states_mass_mₑ": 0.44, "effective_density_of_conduction_states_at_300_K_per_cm3": 7.4e+18, "conduction_bottom_at": "Γ", "distance_to_the_next_conduction_band_eV": 1.96, "hole_mass_mₑ": 4.5, "hole_masses_by_direction_mₑ": {"along b": 2.5, "along c": 6.7, "along a": 8.3}, "hole_density_of_states_mass_mₑ": 9.6, "effective_density_of_valence_states_at_300_K_per_cm3": 7.5e+20, "valence_top_at": "near k = (0, 0.67, 0)", "distance_to_the_next_valence_band_eV": 0.01}, "ground_state": {"method": "r²SCAN", "program": "dft", "energy_above_hull_meV_per_atom": 0, "magnetic_order": "none"}, "notes_on_the_results": {"on_the_method": {"known_error": "We have no test on bands as narrow as its holes', whose masses depend strongly on the functional, and whose real carriers often hop as small polarons, while in our tests the electrons' masses of 12 semiconductors were 8% off HSE06's."}}, "run_times": {"this_property": ["r²SCAN single point with band energies, 6 runs (24 atoms, 36 k-points): from 9 s (bands at 59 k-points) to 63 s (bands at 320 k-points) on 16 vCPUs, summing to 3.1 min.", "r²SCAN single point with band energies (24 atoms, 36 k-points, bands at 1 k-point): 10 s on 4 vCPUs (AMD EPYC).", "BoltzTraP2, band interpolation and Boltzmann transport (24 atoms, 7 bands, 572 irreducible k-points): 13 s on 4 vCPUs (Intel Xeon).", "Together these used 51 vCPU-minutes."]}}